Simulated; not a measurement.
{"formula": "LiLa4CuO8", "space_group": "Cmmm", "property": "relaxed structure and formation energy", "method": {"name": "r²SCAN", "program": "dft", "known_error": "On oxides and halides in our tests, it missed measured formation enthalpies by 0.07 eV per atom and volumes by 1% on average. Its competing phases and elements may have used any of our builds. Put on one zero, their energies agreed within 0.13 meV per atom in nine of ten, but about one magnetic run in fifty ended in another state."}, "notes": ["A learned potential took the relaxation's first steps, and DFT finished it. No distortion of lower symmetry was looked for, except any that an order of spins or orbitals brings, so the crystal may be unstable against one.", "The hull is built from a list of measured and predicted phases of these elements, in the same method. Most of those were relaxed by a learned potential and then loosely by DFT, which in a few left the potential's cell as it was.", "In our tests the cohesive energies of 22 transition metals missed by 0.4 eV per atom on average, and a compound carries its elements' errors in proportion.", "A label such as La1 counts that element's sites, in the structure's order.", "The formation energy is relative to bcc Li, double hcp La, fcc Cu and O₂ molecules.", "In our tests on oxides and fluorides of Cu or Ag that is beyond divalent, the gap in r²SCAN was typically 45 to 65% narrower than HSE06's, which may itself be too wide."], "caution": "Some of these results are doubtful; see the notes after them.", "structure": {"cell": {"a": 5.267, "b": 13.195, "c": 5.259}, "sites": [["Li", "2a", 0, 0, 0], ["La", "4i", 0, 0.3609, 0], ["La", "4j", 0, 0.1377, 0.5], ["Cu", "2c", 0.5, 0, 0.5], ["O", "4i", 0, 0.1785, 0], ["O", "4j", 0, 0.3149, 0.5], ["O", "8o", 0.2578, 0, 0.2561]], "relaxed_in": "r²SCAN", "before_relaxation": {"source": "a measured one from the Crystallography Open Database", "space_group": "Cmmm", "cell": {"a": 5.251, "b": 13.154, "c": 5.252}, "sites": [["Li", "2a", 0, 0, 0], ["La", "4i", 0, 0.3622, 0], ["La", "4j", 0, 0.1378, 0.5], ["Cu", "2c", 0.5, 0, 0.5], ["O", "4i", 0, 0.1808, 0], ["O", "4j", 0, 0.3192, 0.5], ["O", "8o", 0.267, 0, 0.252]]}}, "values": {"formation_energy_eV_per_atom": -3.031, "energy_above_hull_meV_per_atom": 0, "cohesive_energy_eV_per_atom": 6.17, "band_gap_eV": 1.14, "gap_is_direct": false, "least_direct_gap_eV": 1.27, "density_g_per_cm3": 6.85, "volume_Å3_per_atom": 13.05, "magnetic_order": "none", "dimensions_of_bonding": 3, "is_polar": false, "nearest_neighbours_Å": {"Cu–O": 1.81, "Li–O": 1.91, "La–O": 2.34}, "neighbours": {"Li": "6 O (4 at 1.91 and 2 at 2.36 Å) [LiO₆ octahedron, uneven bonds]", "La1 and La2": "9 O at 2.34 to 2.71 Å", "Cu": "6 O (4 at 1.81 and 2 at 2.44 Å) [CuO₄ square]", "O1": "1 Li at 2.36 Å and 5 La (1 at 2.41 and 4 at 2.68 Å)", "O2": "5 La (1 at 2.34, 2 at 2.70 and 2 at 2.71 Å) and 1 Cu at 2.44 Å", "O3": "1 Cu at 1.81 Å, 1 Li at 1.91 Å and 4 La at 2.61 Å"}, "shortest_distances_of_other_pairs_Å": {"Li–La": 3.2, "La–Cu": 3.2, "La–La": 3.63, "Li–Cu": 3.72}, "lowest_mixture_of_other_formulas": [{"formula": "La2O3", "space_group": "P-3m1", "share_of_atoms": 0.595, "formation_energy_eV_per_atom": -3.683, "structure_is_from": "the Materials Project"}, {"formula": "LaCuO3", "space_group": "R-3c", "share_of_atoms": 0.238, "formation_energy_eV_per_atom": -2.266, "structure_is_from": "the Materials Project"}, {"formula": "Li3CuO3", "space_group": "P4_2/mnm", "share_of_atoms": 0.167, "formation_energy_eV_per_atom": -1.626, "structure_is_from": "the Materials Project"}], "energy_above_that_mixture_meV_per_atom": -28}, "measured": ["Measured at an unlisted temperature: a = 5.251 Å, b = 13.154 Å and c = 5.252 Å (Attfield and Férey, Journal of Solid State Chemistry, 1989; COD 1000268). The relaxed volume is 0.8% larger. In the measured cell, the relaxed fractional coordinates put every atom within 0.06 Å of its measured place.", "Measured: volume 12.96 Å³/atom (diffraction)."], "notes_on_the_results": {"notes": ["Through its 6 O, Li shares faces with 8 La, and corners with 2 La and 4 Cu. Through its 9 O, La1 shares faces with 2 Li, 5 La and 2 Cu, edges with 4 La, and corners with 1 Li and 8 La. Through its 9 O, La2 shares faces with 2 Li, 5 La and 2 Cu, edges with 4 La, and corners with 8 La and 1 Cu. Through its 6 O, Cu shares faces with 8 La, and corners with 4 Li and 2 La.", "Learned potentials relaxed some other structures of this formula and put them higher, and DFT didn't calculate them, so one may still be lower. The nearest is in space group C2/m, and is estimated to lie about 35 meV per atom higher.", "The relaxed crystal is itself among the listed phases, one from the Materials Project, and the Materials Project or the COD lists a sample in its space group.", "No moments survive from a start with parallel spins.", "The band gap is indirect, from a point near k = (0.17, 1, 0.5) to the zone-boundary point k = (0.5, 0.5, 0.5). The least direct gap lies at a point near k = (0.39, 1, 0.5). Here k is in the reciprocal axes of the conventional cell."]}, "run_times": {"relaxation_and_ground_state": ["r²SCAN single point, 2 runs (14 atoms): 13 s (75 k-points, spin-polarised) and 16 s (200 k-points) on 4 vCPUs.", "r²SCAN relaxation (14 atoms, 75 k-points, 8 steps): 21 s on 4 vCPUs (Intel Xeon).", "r²SCAN single point with band energies, 2 runs (14 atoms, 75 k-points): 10 s (bands at 20 k-points) and 19 s (bands at 64 k-points) on 4 vCPUs.", "Together these used 5.3 vCPU-minutes."]}}